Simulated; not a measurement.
{"formula": "SrMnAl4", "space_group": "Pmma", "property": "magnetocrystalline anisotropy and orbital moments", "method": {"name": "r²SCAN with spin–orbit coupling, in the projected form, by second variation, summed by tetrahedra", "program": "dft", "known_error": "On 20 ferromagnetic metals in our tests, given their measured structures and orders, it had the measured easy direction for 16 and the anisotropy constant within a factor of two for 10, but another order can reverse its sign. r²SCAN has no unique form for spins that can tilt. On 60 random magnets with small cells, in the DFT code but with smearing, older PAW data and coarser k-meshes, the spin–orbit part in its multicollinear form, which we trust less, differed from the projected form's by a median of 21%, and had the other sign for 6. In the projected form, second variation came within 10% of self-consistent runs for 56 of the 58 of those that had both."}, "notes": ["The anisotropy field is 2K/M, the magnetic hardness is √(K/μ₀M²), and the bound on the energy product is for a coercivity as large as that field.", "The anisotropy is for 0 K, and includes the dipolar energy. We haven't tested the orbital moments against measurements.", "An element's sites are numbered as they come in the structure.", "The remaining notes are on the crystal's structure and ground state.", "r²SCAN can give a metal moments that are too large, or that the real one lacks, and can choose the wrong order."], "values": {"anisotropy_constant_MJ_per_m3": 0.027, "anisotropy_energy_meV_per_magnetic_atom": 0.02, "easy_axis": "c", "hard_axis": "a", "direction_is_clear_of_the_k_point_error": true, "anisotropy_field_T": 0.28, "magnetic_hardness_parameter": 0.75, "bound_on_the_energy_product_kJ_per_m3": 12, "spin_magnetisation_T": 0.25, "orbital_moments_μB": {"spins along c": {"Mn": 0.02}, "spins along b": {"Mn": 0.02}}}, "structure": {"cell": {"a": 7.954, "b": 4.051, "c": 7.363}, "sites": [["Sr", "2e", 0.25, 0, 0.3924], ["Mn", "2e", 0.25, 0, 0.8142], ["Al", "2a", 0, 0, 0], ["Al", "2f", 0.25, 0.5, 0.0461], ["Al", "4j", 0.0628, 0.5, 0.7262]], "relaxed_in": "r²SCAN", "starting_structure": "a calculated one from the Alexandria database"}, "ground_state": {"method": "r²SCAN", "program": "dft", "energy_above_hull_meV_per_atom": 75, "magnetic_order": "ferromagnetic"}, "notes_on_the_results": {"notes": ["Spin–orbit coupling is added to the collinear state by second variation. In r²SCAN the spin moments within atomic spheres are Mn 2.61, Al1 −0.05, Al2 −0.04, Al3 −0.04 μB.", "The easiest direction is c. Spins along b cost 0.0200 meV per magnetic atom more, and along a, the hardest, 0.0408. The barrier between the first two is K = 0.0270 MJ/m³, to within about 0.0063 from the k-points and how they are summed.", "In meV per magnetic atom, the energy along b less that along c is made of +0.0345 from spin–orbit coupling in second variation with smearing, −0.0023 from removing the smearing and −0.0122 from the dipolar fields between the atoms (without a sample's shape). Half the change in each element's spin–orbit energy is Sr +0.0126, Mn +0.0146, Al +0.0070. That splits what two elements cause together equally between them, and would add up to the first part if second order were exact.", "Orbital moments are means over a site's atoms, projected on orthogonalised (Löwdin) atomic orbitals, in second variation, and positive where parallel to the atom's spin.", "The dipolar part is summed over the spin density of the run without spin–orbit coupling. It leaves out each atom's field on itself, taking an atom to be all the points that lie nearest to it. With touching spheres as the atoms, it would be −0.0089 meV per magnetic atom, in place of −0.0122.", "In its projected form, r²SCAN sees the spin density only along the direction that is being tested, so a tilt of the spins away from that direction has no exchange field.", "The finest k-mesh has 1,800 points. The directions' energies are summed on it by tetrahedra, which have no smearing but converge more slowly with the k-mesh. The density, the spin and orbital moments and the elements' shares have a Gaussian smearing of 0.1 eV. The PAW data and the cutoff, of 528 eV, are the defaults of the DFT code."]}, "run_times": {"this_property": ["r²SCAN single point (12 atoms, 225 k-points, spin-polarised): 50 s on 4 vCPUs (Intel Xeon).", "NumPy and SciPy, dipolar sum over the spin density: 13 s on 4 vCPUs (Intel Xeon).", "r²SCAN single point with force-theorem magnetic anisotropy, continued from the converged state (12 atoms, 225 k-points, 1,800-point k-mesh for the non-self-consistent bands, spin-polarised): 13 min on 4 vCPUs (Intel Xeon).", "Together these used 57 vCPU-minutes."]}}